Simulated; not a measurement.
{"formula": "Rb3Cd2SbO6", "space_group": "C2/m", "property": "effective masses", "method": {"name": "r²SCAN without spin–orbit coupling or phonons, as the bare bands' conductivity masses, averaged over each edge's carriers at 300 K", "program": "The DFT code and BoltzTraP2 26.3.1", "known_error": "We have no test on bands as narrow as its holes', whose masses depend strongly on the functional, and whose real carriers often hop as small polarons, while in our tests the electrons' masses of 12 semiconductors were 8% off HSE06's."}, "notes": ["A carrier's mass is the harmonic mean over directions.", "The distance to the next band is the least at one k-point, among the states within 0.1 eV of the edge.", "Coordinates of k are in the reciprocal axes of the conventional cell.", "The remaining notes are on the crystal's structure and ground state.", "The gap of an oxide of Zn, Cd, In or tetravalent Sn in r²SCAN is often half the real one."], "structure": {"cell": {"a": 5.852, "b": 10.155, "c": 6.639, "beta": 106.82}, "sites": [["Rb", "2a", 0, 0, 0], ["Rb", "4g", 0, 0.3251, 0], ["Cd", "4h", 0, 0.166, 0.5], ["Sb", "2d", 0, 0.5, 0.5], ["O", "4i", 0.2711, 0, 0.6804], ["O", "8j", 0.2047, 0.355, 0.6744]], "relaxed_in": "r²SCAN", "starting_structure": "a calculated one from the Alexandria database"}, "values": {"electron_mass_mₑ": 0.33, "electron_masses_by_direction_mₑ": {"at 2° from the normal to the ab plane": 0.4, "across that direction": 0.3}, "electron_density_of_states_mass_mₑ": 0.32, "effective_density_of_conduction_states_at_300_K_per_cm3": 4.6e+18, "conduction_bottom_at": "Γ", "distance_to_the_next_conduction_band_eV": 2.89, "hole_mass_mₑ": 3.9, "hole_masses_by_direction_mₑ": {"at 13° from a": 2.5, "along b": 5.1, "at 13° from the normal to the ab plane": 5.9}, "hole_density_of_states_mass_mₑ": 7.5, "effective_density_of_valence_states_at_300_K_per_cm3": 5.1e+20, "valence_top_at": "near k = (0.62, 0, −0.03)", "distance_to_the_next_valence_band_eV": 0.01}, "ground_state": {"method": "r²SCAN", "program": "dft", "energy_above_hull_meV_per_atom": 6, "magnetic_order": "none"}, "run_times": {"this_property": ["r²SCAN single point with band energies, 2 runs (12 atoms, 48 k-points): 10 s (bands at 1 k-point) and 20 s (bands at 88 k-points) on 4 vCPUs (Intel Xeon).", "r²SCAN single point with band energies, 4 runs (12 atoms, 48 k-points): from 9 s (bands at 264 k-points) to 38 s (bands at 320 k-points) on 16 vCPUs (Intel Xeon), summing to 74 s.", "BoltzTraP2, band interpolation and Boltzmann transport (12 atoms, 5 bands, 599 irreducible k-points): 12 s on 4 vCPUs (AMD EPYC).", "Together these used 23 vCPU-minutes."]}}